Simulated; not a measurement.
{"formula": "Y4Au2Zn", "space_group": "R-3m", "property": "electric field gradients and quadrupole couplings", "method": {"name": "r²SCAN", "program": "dft", "known_error": "These runs use's own PAW data, which differ from the ground state's."}, "notes": ["The gradients are for atoms at rest. Vzz is the tensor's principal value of largest size. A coupling is the size of eQVzz/h, for the isotope's tabulated quadrupole moment Q (Stone, IAEA, INDC(NDS)-0833, 2021). A site's number counts its element's sites in the structure's order.", "Spin–orbit coupling is left out, which can move the gradients at and beside Au. In our tests it moved some heavy elements' by next to nothing, and Bi's in Bi₂Se₃ by over half."], "caution": "Some of these results are doubtful; see the notes after them.", "values": {"sites": {"Y1": {"Vzz_1e21_V_per_m2": -4.4, "asymmetry": 0.0}, "Y2": {"Vzz_1e21_V_per_m2": 3.96, "asymmetry": 0.0}, "Au": {"Vzz_1e21_V_per_m2": -0.54, "asymmetry": 0.0, "Vzz_axis": "along c (towards a neighbouring Y)", "isotope": "197Au", "quadrupole_coupling_size_MHz": 7.18, "highest_NQR_line_MHz": 3.59}, "Zn": {"Vzz_1e21_V_per_m2": 0.29, "asymmetry": 0.0, "isotope": "67Zn", "quadrupole_coupling_size_MHz": 0.855, "highest_NQR_line_MHz": 0.257}}}, "structure": {"cell": {"a": 5.01, "c": 24.524}, "sites": [["Y", "6c", 0, 0, 0.1258], ["Y", "6c", 0, 0, 0.3765], ["Au", "6c", 0, 0, 0.2492], ["Zn", "3a", 0, 0, 0]], "relaxed_in": "r²SCAN", "starting_structure": "a calculated one from the Alexandria database"}, "ground_state": {"method": "r²SCAN", "program": "dft", "energy_above_hull_meV_per_atom": 91, "magnetic_order": "none"}, "notes_on_the_results": {"notes": ["At Au, a coarser mesh of k-points changes the gradient by 5%.", "By Löwdin's projections in the DFT code, Au's d orbitals hold 9.54 electrons, and dxy + dx²−y² − (dxz + dyz)/2 − dz² is 0.00, with z along the axis of Vzz. These counts move charge from anions to cations, so they compare only between sites with like neighbours, and to about 0.03 electron. A positive imbalance makes Vzz more positive, but uneven p orbitals, which aren't counted, often outweigh it.", "The gradient at Au is less sure than the known error says. Those of linear gold(I) were 11 to 38% too small, and those of square-planar gold(III) up to 1.9 mm/s off, most of all where the measured one is near zero.", "At Y1, Y2 and Zn, a coarser mesh of k-points may change the gradient by up to a quarter, or by 0.04 × 10²¹ V/m² where it is small."]}, "run_times": {"this_property": ["r²SCAN single point with electric field gradients (7 atoms, 2,048 k-points): 1.9 min on 4 vCPUs (Intel Xeon).", "r²SCAN single point with electric field gradients on a coarser k-mesh as a check (7 atoms, 1,323 k-points): 66 s on 4 vCPUs (Intel Xeon).", "r²SCAN single point (7 atoms, 500 k-points): 20 s on 4 vCPUs (AMD EPYC).", "Together these used 14 vCPU-minutes."]}}